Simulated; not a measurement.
{"formula": "MnS", "space_group": "F-43m", "property": "relaxed structure and ground state", "method": {"name": "r²SCAN0", "program": "dft", "in_general": "The crystal is relaxed with density functional theory in a plane-wave PAW code, using r²SCAN0, a hybrid of r²SCAN with a quarter of exact exchange, with spin. DFT starts from a learned potential's guess (PET-MAD or PET-OMat) where that lies near the starting structure, and from the starting structure too where the guess goes far. A few collinear magnetic orders are tried wherever a moment survives, and the relaxation keeps the starting symmetry unless such an order lowers it. All this is at 0 K, for perfectly ordered crystals, without zero-point energy, spin–orbit coupling, a Hubbard U or long-range dispersion forces. Here r²SCAN relaxes each crystal first and searches its magnetic orders. r²SCAN0 then relaxes it again on a coarser k-mesh, and its energy is corrected to the usual mesh by the change that r²SCAN shows between the two. In HSE06, where we tested it, that leaves an error of about 2 meV per atom in an insulator, and up to 20 in a metal. Where both functionals give a crystal no moments and a gap of over 0.15 eV, and r²SCAN shows that the coarser mesh displaces its structure, that is corrected in the same way."}, "values": {"volume_Å3_per_atom": 22.26, "density_g_per_cm3": 3.24, "formation_energy_eV_per_atom": -1.371, "band_gap_eV": 4.64, "least_direct_gap_eV": 4.64, "magnetic_order": "antiferromagnetic", "net_spin_moment_μB_per_formula_unit": 0.0, "largest_atomic_spin_moment_μB": 4.36}, "structure": {"cell": {"a": 5.626}, "sites": [["Mn", "4a", 0, 0, 0], ["S", "4c", 0.25, 0.25, 0.25]], "relaxed_in": "r²SCAN0", "starting_structure": "a measured one from the Crystallography Open Database", "before_relaxation": {"space_group": "F-43m", "cell": {"a": 5.6}, "sites": [["Mn", "4a", 0, 0, 0], ["S", "4c", 0.25, 0.25, 0.25]]}}, "measured": ["Measured at an unlisted temperature: a = 5.600 Å (Wyckoff, Crystal Structures, volume 1, 1963; COD 9008854). The relaxed volume is 1.4% larger."], "notes_on_the_results": {"notes": ["Relaxed MnS: space group F-43m, 2 atoms in the primitive cell, 22.26 Å³ per atom, 3.24 g/cm³", "Neighbours: Mn has 4 S at 2.44 Å [MnS₄ tetrahedron]. S has 4 Mn at 2.44 Å. The shortest Mn–Mn distance is 3.98 Å.", "Formation energy: −1.371 eV per atom, from antiferromagnetic δ-Mn (space group Im-3m, not its usual form) and orthorhombic S₈ (space group Fddd).", "Magnetism: antiferromagnetic, with no net moment. Spins are opposed in 2/3 of the Mn–Mn pairs at 3.98 Å and in 1/3 at 5.63 Å. The moments within atomic spheres, whose radii are about 0.4 of each atom's shortest bond and so grow with it, are Mn ±4.36 μB. r²SCAN searched the magnetic orders from four collinear starts, and its best with opposed spins was then relaxed in r²SCAN0, as were parallel spins. In r²SCAN0 it lies 92 meV per Mn below them. In r²SCAN itself, the best order with opposed spins lies 195 meV per Mn below parallel spins.", "This order strains the crystal by up to 0.4%, which is averaged out in the structure above.", "r²SCAN had relaxed the crystal to 21.27 Å³ per atom.", "Band gap (r²SCAN0): 4.64 eV, direct. That is in the zone of the magnetic cell, which is 4 times as large as the crystal's primitive cell and folds its bands. On this structure r²SCAN's gap is 2.25 eV, and its least direct gap is 2.31 eV."]}, "run_times": {"this_calculation": ["r²SCAN single point, 17 runs (spin-polarised): from 2 s (2 atoms, 6×6×6 k-mesh) to 68 s (8 atoms, 200 k-points) on 4 vCPUs (Intel Xeon), summing to 3.7 min.", "r²SCAN relaxation, 3 runs (spin-polarised): from 11 s (2 atoms, 432 k-points, 4 steps) to 51 s (8 atoms, 75 k-points, 5 steps) on 4 vCPUs (Intel Xeon), summing to 80 s.", "r²SCAN0 single point, 4 runs (spin-polarised): from 11 s (2 atoms, 128 k-points) to 2.6 min (8 atoms, 32 k-points) on 16 vCPUs (Intel Xeon), summing to 4.1 min.", "PBEsol+U single point, 2 runs (spin-polarised): 4 s (2 atoms, 4×4×4 k-mesh) and 10 s (8 atoms, 16 k-points) on 4 vCPUs (Intel Xeon).", "r²SCAN0 relaxation, 2 runs (spin-polarised, 4 steps): 79 s (2 atoms, 128 k-points) and 5.2 min (8 atoms, 32 k-points) on 16 vCPUs (Intel Xeon).", "r²SCAN single point with band energies, 2 runs (8 atoms, 200 k-points, spin-polarised): 24 s (bands at 11 k-points) and 33 s (bands at 39 k-points) on 4 vCPUs (Intel Xeon).", "r²SCAN0 single point with band energies (8 atoms, 75 k-points, bands at 2 k-points, spin-polarised): 64 s on 16 vCPUs (Intel Xeon).", "Together these used 3.5 vCPU-hours."]}}